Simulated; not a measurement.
{"formula": "Ta3W2Cr", "space_group": "Cmmm", "property": "relaxed structure and formation energy", "method": {"name": "r²SCAN", "program": "dft", "known_error": "On magnetic metals in our tests, it missed measured formation enthalpies by 0.08 eV per atom and volumes by 2% on average. Its competing phases and elements may have used any of our builds. Put on one zero, their energies agreed within 0.13 meV per atom in nine of ten, but about one magnetic run in fifty ended in another state."}, "notes": ["A learned potential took the relaxation's first steps, and DFT finished it. No distortion of lower symmetry was looked for, except any that an order of spins or orbitals brings, so the crystal may be unstable against one.", "The values with spin–orbit coupling rest on a further run, with no atom moved and the spins started along c. All the others leave it out.", "The hull is built from a list of measured and predicted phases of these elements, in the same method. Most of those were relaxed by a learned potential and then loosely by DFT, which in a few left the potential's cell as it was.", "In our tests the cohesive energies of 22 transition metals missed by 0.4 eV per atom on average, and a compound carries its elements' errors in proportion.", "The states at the Fermi level are averaged over about 0.1 eV.", "A label such as Ta1 counts that element's sites, in the structure's order.", "The formation energy is relative to bcc Ta, bcc W and antiferromagnetic bcc Cr.", "Our list of phases has no other structure of this formula, so none was compared.", "r²SCAN puts the magnetic metals Cr, Fe and Co too low in energy beside many of their compounds, so one that has been made can seem unstable, most of all where that element is among its competing phases. In our tests, the formation energies of CoSb, Co₂P, Zr₂Co, HfCo₂, FeGe, FeSi and Cr₃Si lay about 0.1 to 0.2 eV per atom above measured ones, but those of Pt's alloys with Cr or Fe (CrPt₃, FePt, FePt₃ and Fe₃Pt) lay about as far below.", "r²SCAN can give a metal moments that are too large, or that the real one lacks, and can choose the wrong order."], "values": {"formation_energy_eV_per_atom": -0.013, "energy_above_hull_meV_per_atom": 62, "cohesive_energy_eV_per_atom": 7.23, "band_gap_eV": 0.0, "states_at_fermi_level_per_eV_per_atom": 0.74, "unenhanced_sommerfeld_coefficient_mJ_per_K2_per_mol_of_atoms": 1.74, "density_g_per_cm3": 16.35, "volume_Å3_per_atom": 16.29, "magnetic_order": "antiferromagnetic", "kind_of_order_is_decided_in_this_method": true, "net_moment_μB_per_formula_unit": 0.0, "formation_energy_with_spin_orbit_eV_per_atom": -0.014, "band_gap_with_spin_orbit_eV": 0.0, "states_at_fermi_level_with_spin_orbit_per_eV_per_atom": 0.74, "dimensions_of_bonding": 3, "is_polar": false, "nearest_neighbours_Å": {"Ta–Cr": 2.7, "Ta–W": 2.76}, "neighbours": {"Ta1": "6 W (2 at 2.76, 2 at 2.77 and 2 at 2.78 Å), 2 Cr at 2.80 Å and 6 Ta (1 at 3.16, 4 at 3.21 and 1 at 3.22 Å)", "Ta2": "3 Cr (1 at 2.70 and 2 at 2.75 Å), 5 W at 2.76 to 2.80 Å and 6 Ta at 3.14 to 3.24 Å", "W1": "8 Ta (4 at 2.77 and 4 at 2.80 Å) and 6 W (2 at 3.19 and 4 at 3.20 Å)", "W2": "8 Ta (4 at 2.76 and 4 at 2.77 Å), 2 W at 3.19 Å and 4 Cr at 3.23 Å", "W3": "8 Ta (2 at 2.76 and 6 at 2.78 Å), 2 Cr at 3.19 Å and 4 W (2 at 3.19 and 2 at 3.20 Å)", "Cr": "8 Ta (2 at 2.70, 4 at 2.75 and 2 at 2.80 Å), 2 Cr at 3.14 Å and 4 W (2 at 3.19 and 2 at 3.23 Å)"}, "lowest_mixture_of_other_formulas": [{"formula": "Ta2W", "space_group": "I4/mmm", "share_of_atoms": 0.5, "formation_energy_eV_per_atom": -0.079, "structure_is_from": "Alexandria"}, {"formula": "TaW", "space_group": "Imma", "share_of_atoms": 0.333, "formation_energy_eV_per_atom": -0.107, "structure_is_from": "OQMD"}, {"formula": "Cr", "share_of_atoms": 0.167}], "energy_above_that_mixture_meV_per_atom": 62}, "structure": {"cell": {"a": 4.516, "b": 13.576, "c": 6.377}, "sites": [["Ta", "4k", 0, 0, 0.2523], ["Ta", "8n", 0, 0.332, 0.2539], ["W", "2b", 0.5, 0, 0], ["W", "2c", 0.5, 0, 0.5], ["W", "4i", 0, 0.1669, 0], ["Cr", "4j", 0, 0.1699, 0.5]], "relaxed_in": "r²SCAN", "before_relaxation": {"source": "a calculated one from the Alexandria database", "space_group": "Cmmm", "cell": {"a": 4.524, "b": 13.557, "c": 6.416}, "sites": [["Ta", "4k", 0, 0, 0.2541], ["Ta", "8n", 0, 0.3311, 0.257], ["W", "2b", 0.5, 0, 0], ["W", "2c", 0.5, 0, 0.5], ["W", "4i", 0, 0.1667, 0], ["Cr", "4j", 0, 0.1676, 0.5]]}}, "run_times": {"relaxation_and_ground_state": ["The learned potential PET-OMat, first guess at the structure, which DFT may not use (12 atoms): 17 s on 4 vCPUs (AMD EPYC).", "r²SCAN single point, 8 runs (12 atoms): from 8 s (160 k-points, light settings) to 36 s (160 k-points, spin-polarised, light settings) on 4 vCPUs, summing to 3.0 min.", "r²SCAN single point, 21 runs (spin-polarised): from 7 s (12 atoms, 192 k-points, light settings) to 74 s (48 atoms, 80 k-points, light settings) on 16 vCPUs, summing to 9.0 min.", "r²SCAN relaxation, 9 runs (spin-polarised): from 14 s (12 atoms, 192 k-points, 5 steps) to 85 s (12 atoms, 162 k-points, 10 steps) on 16 vCPUs, summing to 7.1 min.", "r²SCAN single point with band energies (24 atoms, 288 k-points, bands at 118 k-points, spin-polarised): 63 s on 16 vCPUs (AMD EPYC).", "r²SCAN single point with density of states (24 atoms, 81 k-points, 648-point k-mesh for the density of states, spin-polarised): 51 s on 16 vCPUs (AMD EPYC).", "r²SCAN+SOC single point with density of states (24 atoms, 81 k-points, 648-point k-mesh for the density of states): 2.8 min on 16 vCPUs (AMD EPYC).", "Together these used 5.8 vCPU-hours."]}}